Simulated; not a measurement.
{"formula": "C11H14O5", "space_group": "P2_1", "property": "Bader charges", "method": {"name": "r²SCAN+rVV10, with Bader's analysis of the density", "program": "our DFT code", "known_error": "In our tests on over 100 crystals, our DFT code's and VASP's mean charges of an element differed by 0.01 e in the median, and by about 0.3 e at most, in perchlorates, where our DFT code's match a calculation with all the electrons."}, "notes": ["Sites are numbered by element in the order of the structure's list, and are given only where an element's atoms differ by 0.05 e or more.", "A Bader charge is not an oxidation state: in a salt it's usually smaller, and in an alloy it also counts how the atoms share the space.", "Our own script averages the atoms' charges, and gives any maximum of the density on a bond between two like atoms of a non-metal or metalloid to those atoms.", "The remaining notes are on the crystal's structure and ground state.", "In a crystal of molecules, the gap in r²SCAN+rVV10 was typically 35 to 45% narrower than by G₀W₀ in our tests."], "values": {"mean_charges_e": {"C": 0.35, "H": 0.14, "O": -1.18}, "charges_of_unlike_sites_e": {"C1": -0.03, "C2": -0.04, "C3": 0.53, "C4": -0.02, "C5": 0.43, "C6": 0.51, "C7": -0.05, "C8": 1.64, "C9": 0.56, "C10": -0.03, "C11": 0.41, "H1": 0.63, "H2": 0.06, "H3": 0.04, "H4": 0.06, "H5": 0.6, "H6": 0.05, "H7": 0.09, "H8": 0.07, "H9": 0.03, "H10": 0.06, "H11": 0.06, "H12": 0.08, "H13": 0.12, "H14": 0.05, "O1": -1.18, "O2": -1.25, "O3": -1.16, "O4": -1.16, "O5": -1.15}, "mean_basin_volumes_Å3": {"C": 9.0, "H": 5.6, "O": 15.1}}, "structure": {"cell": {"a": 7.401, "b": 5.552, "c": 12.614, "beta": 100.74}, "sites": [["C", "2a", 0.1277, 0, 0.2279], ["C", "2a", 0.1544, 0.9768, 0.1221], ["C", "2a", 0.1667, 0.2236, 0.4057], ["C", "2a", 0.1886, 0.2022, 0.2897], ["C", "2a", 0.2259, 0.9384, 0.9138], ["C", "2a", 0.2471, 0.1578, 0.0769], ["C", "2a", 0.2766, 0.3849, 0.2424], ["C", "2a", 0.3007, 0.1295, 0.5978], ["C", "2a", 0.3075, 0.0675, 0.4812], ["C", "2a", 0.3065, 0.3635, 0.1375], ["C", "2a", 0.371, 0.4199, 0.7347], ["H", "2a", 0.1008, 0.7498, 0.6174], ["H", "2a", 0.0594, 0.8561, 0.2632], ["H", "2a", 0.0768, 0.9156, 0.9029], ["H", "2a", 0.1047, 0.8174, 0.0766], ["H", "2a", 0.1535, 0.7838, 0.4744], ["H", "2a", 0.1896, 0.4111, 0.4314], ["H", "2a", 0.2644, 0.9659, 0.8358], ["H", "2a", 0.2325, 0.4139, 0.752], ["H", "2a", 0.2943, 0.7777, 0.9526], ["H", "2a", 0.3212, 0.5462, 0.2887], ["H", "2a", 0.3762, 0.5034, 0.1006], ["H", "2a", 0.4239, 0.6026, 0.7397], ["H", "2a", 0.4458, 0.1097, 0.4679], ["H", "2a", 0.4612, 0.3025, 0.7902], ["O", "2a", -0.0081, 0.1413, 0.4229], ["O", "2a", 0.2399, -0.0024, 0.66], ["O", "2a", 0.2762, 0.821, 0.4616], ["O", "2a", 0.2844, 0.1492, 0.9757], ["O", "2a", 0.3697, 0.3449, 0.6249]], "relaxed_in": "r²SCAN+rVV10", "starting_structure": "a measured one from the Crystallography Open Database"}, "ground_state": {"method": "r²SCAN+rVV10", "program": "our DFT code", "energy_above_hull_meV_per_atom": 210, "magnetic_order": "none"}, "notes_on_the_results": {"notes": ["The remaining notes are on the crystal's structure and ground state.", "Its volume ends 8% smaller than in the measured structure from which it began. The calculation leaves out thermal and zero-point expansion."]}, "run_times": {"this_property": ["Our DFT code, r²SCAN+rVV10 single point with Bader charges (60 atoms, 80 k-points): 66 s on 16 vCPUs (Intel Xeon)."]}}